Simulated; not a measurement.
{"material": "amorphous SiO₂/largely crystalline HfO₂ with an oxide layer of 75% Sc and 25% Bi", "family": "dipole layers between amorphous silica and largely crystalline hafnia", "design": {"dopant": "Bi", "codopant": "Sc", "share": 75}, "added_cations_1e14_per_cm2": {"Bi": 1.81, "Sc": 5.44}, "method": "Learned potentials made this structure. NEP89 quenched the two films, and PET-MAD relaxed them, and then, with every mass set to 25 u, melted the middle of the stack at 5000 K, held it at 3200 K for 4.5 ps, cooled it to 1400 K in 9 ps and then to 100 K, and relaxed it. r²SCAN at 500 eV (PAW, Γ point, dipole correction) then relaxed it for up to 12 steps, towards 0.12 eV/Å. Atoms tagged 0 stayed where the potentials put them, and those tagged 2 moved as one body. The undoped stacks' and crystalline oxides' values were calculated beforehand in the DFT code, with the same PAW files. A threshold shift is the vacuum step of a blank, which is the same stack with a layer of HfO₂, less this stack's.", "check_against_measurements": "This method missed its check: for six elements, differences between mean shifts were 0.32 V off, where 0.25 was allowed and predicting no change gives 0.44. That supports a large change's direction, and not its size. The other quantities are unchecked. No measured shift was compared for Bi. Measured with Sc alone, in other stacks: −0.05 V for a whole film of its oxide, with fixed charge taken out (Adachi et al., ECS Transactions 11(4), 157, 2007).", "limits": "There is no silicon channel, gate metal or fixed charge, and the layer was put at the interface by hand. The potentials have no explicit long-range electrostatics. PET-MAD's energies favour large dipoles more than r²SCAN's do, so it probably exaggerates differences between layers. The slab's free faces can set its gap. The melt's height is fixed by an assumed volume for each oxide, which the added thickness mostly repeats.", "note": "This is one small glass. Its step scatters from glass to glass by 0.6 to 1.2 V, depending on the layer, so only the mean of many is a prediction. A state's shares are as the DFT code divides it among the atoms, and another division would give other shares.", "zero_of_the_shifts": "The blank only adds HfO₂ to HfO₂, which should shift nothing, yet its vacuum step lies 0.26 ± 0.05 V from that of the stack with no layer, for an unknown cause. So the zero of these shifts is unsure by about that much, and those from the blank were mostly more negative than the measured ones.", "threshold_shift_of_all_cells_V": {"mean": -0.292, "standard_error": 0.066, "cells": 126, "mean_from_the_stack_with_no_layer": -0.022}, "r2SCAN": {"vacuum_step_hafnia_less_silica_eV": -0.676, "slab_gap_eV": 3.778, "highest_filled_state_shares": {"Si": 0.0, "O": 0.93, "Hf": 0.05, "Sc": 0.02, "Bi": 0.0}, "lowest_empty_state_shares": {"Si": 0.03, "O": 0.44, "Hf": 0.02, "Sc": 0.03, "Bi": 0.48}, "threshold_shift_V": -0.95, "largest_force_left_eV_per_angstrom": 0.097, "dopants": {"Bi": {"effective_coordination_number": 3.45, "oxygen_bond_angstrom": 2.194, "share_of_its_oxygens_on_Si": 0.29, "share_of_its_oxygens_on_Hf": 0.71}, "Sc": {"effective_coordination_number": 4.97, "oxygen_bond_angstrom": 2.073, "share_of_its_oxygens_on_Si": 0.44, "share_of_its_oxygens_on_Hf": 0.64}}, "Si_O_Si_bridges": 40, "oxygens_on_one_Si": 16, "O_O_bonds": 0}, "structure_from_the_learned_potentials": {"cell_angstrom": [10.5, 10.5, 29.0], "elements": "Si Si O O Si O O Si O Si Si Si O O O O Si Si O O O O Si O O O O O Si O Si O O O O O Si O Si O Si O O O O O O O O O Si O Si Si Si Si O Si O O O O O Si Si O O O O O O Si O O O O O O Hf O O O O O Hf O O Hf O Hf O O Hf O O O Hf Hf O Hf Hf O O Hf O O O O Hf Hf O Hf Hf Hf O O O O Hf O O O O O O O Hf O Hf Hf O O Hf O O O O Hf Hf Hf O Hf O O Sc Sc O O O Sc Sc Sc Bi O O O O O Sc O O O O Bi", "tags": "10011110111001011101001010100101101010011100011111101000111000010011101011221221211222222111112112122221121222212121111222111111212221212121112211111111111111111111", "positions_angstrom": [[10.24, 4.22, 15.199], [10.06, 7.42, 6.319], [2.42, 7.739, 7.457], [3.675, 8.177, 9.816], [10.486, 7.268, 15.332], [0.69, 3.585, 9.431], [6.044, 5.643, 10.008], [6.4, 3.985, 6.865], [4.107, 1.702, 12.527], [2.568, 1.564, 12.028], [8.451, 2.368, 11.276], [7.18, 6.887, 6.013], [9.618, 8.591, 7.371], [4.938, 0.315, 14.694], [2.889, 2.609, 8.382], [0.652, 9.454, 9.862], [0.65, 3.63, 11.046], [7.438, 4.87, 9.605], [6.654, 5.325, 5.923], [0.05, 5.038, 11.581], [2.307, 5.9, 5.662], [6.117, 7.909, 5.282], [4.846, 5.068, 11.047], [0.992, 3.598, 6.856], [4.142, 4.018, 10.037], [8.722, 7.001, 5.453], [9.85, 7.639, 11.351], [6.251, 1.048, 8.429], [8.091, 9.01, 7.736], [5.555, 4.542, 12.348], [3.432, 8.661, 8.308], [2.31, 0.828, 10.597], [0.251, 3.617, 16.692], [0.709, 1.144, 8.303], [7.708, 3.682, 10.702], [4.889, 4.062, 7.435], [9.314, 6.126, 11.488], [2.571, 5.163, 8.136], [4.986, 8.916, 5.907], [1.86, 8.273, 11.811], [1.591, 0.142, 9.295], [0.417, 5.712, 15.151], [0.806, 8.001, 5.415], [0.138, 6.085, 7.08], [6.625, 2.439, 6.284], [8.127, 2.166, 12.836], [8.154, 1.224, 10.22], [8.242, 5.986, 12.729], [10.082, 2.439, 11.393], [8.612, 5.913, 9.998], [3.311, 7.756, 11.351], [2.778, 10.134, 8.3], [0.361, 8.908, 11.403], [1.266, 2.675, 8.19], [3.678, 4.028, 8.502], [6.469, 0.862, 6.805], [3.677, 6.175, 11.368], [4.534, 1.746, 14.108], [0.498, 3.063, 14.312], [7.447, 4.266, 8.065], [7.717, 10.283, 6.748], [4.834, 8.659, 7.513], [3.55, 8.438, 5.221], [6.958, 0.303, 9.7], [1.484, 5.181, 6.91], [7.299, 7.582, 7.498], [1.975, 3.089, 11.799], [7.763, 9.44, 9.237], [10.205, 10.107, 12.234], [5.354, 0.035, 5.88], [4.472, 8.444, 12.277], [2.321, 7.546, 5.843], [3.095, 8.815, 17.933], [7.616, 2.663, 18.136], [3.606, 4.344, 23.728], [6.052, 7.838, 23.776], [7.651, 0.887, 20.226], [6.372, 6.086, 21.964], [7.488, 0.838, 22.244], [5.781, 2.719, 14.436], [3.651, 6.083, 21.768], [10.208, 8.303, 19.469], [2.481, 7.83, 20.172], [8.905, 9.586, 21.767], [7.489, 4.337, 22.25], [8.859, 7.838, 23.725], [3.605, 0.839, 23.719], [2.24, 7.835, 22.246], [6.047, 0.834, 23.769], [1.221, 4.458, 18.355], [5.066, 7.99, 19.653], [0.907, 8.127, 16.427], [8.781, 9.751, 19.6], [7.752, 6.004, 18.112], [8.853, 0.84, 23.72], [10.189, 4.079, 19.573], [1.305, 7.823, 18.41], [10.153, 6.086, 23.353], [2.572, 6.134, 18.156], [2.24, 4.337, 22.25], [4.905, 9.584, 23.348], [6.37, 2.588, 21.962], [1.125, 9.587, 21.966], [6.45, 4.415, 18.489], [0.083, 6.161, 18.239], [6.051, 4.333, 23.779], [2.368, 2.756, 17.887], [8.899, 2.591, 21.768], [4.902, 6.084, 23.355], [2.237, 0.838, 22.248], [3.65, 2.594, 21.769], [9.071, 6.105, 19.61], [7.492, 7.836, 22.249], [3.65, 2.536, 19.462], [1.121, 6.085, 21.959], [5.874, 7.819, 15.873], [5.158, 3.159, 17.439], [7.774, 7.749, 20.064], [8.957, 2.423, 19.653], [8.857, 4.344, 23.726], [3.653, 9.584, 21.763], [1.12, 2.586, 21.958], [2.656, 0.841, 20.121], [6.853, 8.341, 13.423], [2.447, 4.309, 20.052], [9.939, 0.822, 19.087], [1.608, 9.616, 14.831], [3.256, 8.406, 14.92], [10.152, 9.585, 23.355], [3.95, 6.148, 19.667], [0.802, 7.834, 23.775], [0.796, 0.838, 23.777], [4.902, 2.586, 23.354], [5.206, 6.081, 17.978], [0.8, 4.334, 23.776], [7.72, 4.407, 20.13], [3.609, 7.837, 23.718], [3.796, 9.613, 19.602], [10.151, 2.587, 23.352], [7.389, 6.816, 14.66], [8.92, 7.306, 15.75], [1.592, 2.024, 15.934], [6.376, 9.585, 21.956], [8.899, 6.088, 21.767], [4.688, 4.11, 15.644], [5.043, 8.942, 14.304], [0.321, 8.2, 14.076], [6.277, 5.234, 14.971], [4.956, 4.271, 19.83], [3.837, 7.132, 16.462], [7.114, 3.933, 13.535], [6.598, 7.721, 18.279], [6.448, 8.244, 11.353], [8.682, 4.299, 14.879], [3.415, 5.496, 15.666], [1.845, 0.739, 13.252], [4.893, 0.816, 18.937], [7.392, 9.609, 18.116], [10.188, 1.262, 13.379], [3.36, 2.534, 14.993], [0.108, 0.626, 15.178], [6.04, 10.271, 10.897], [2.336, 0.276, 16.264], [6.301, 1.092, 17.357]]}, "structure_after_r2SCAN": {"cell_angstrom": [10.5, 10.5, 29.0], "elements": "Si Si O O Si O O Si O Si Si Si O O O O Si Si O O O O Si O O O O O Si O Si O O O O O Si O Si O Si O O O O O O O O O Si O Si Si Si Si O Si O O O O O Si Si O O O O O O Si O O O O O O Hf O O O O O Hf O O Hf O Hf O O Hf O O O Hf Hf O Hf Hf O O Hf O O O O Hf Hf O Hf Hf Hf O O O O Hf O O O O O O O Hf O Hf Hf O O Hf O O O O Hf Hf Hf O Hf O O Sc Sc O O O Sc Sc Sc Bi O O O O O Sc O O O O Bi", "tags": "10011110111001011101001010100101101010011100011111101000111000010011101011221221211222222111112112122221121222212121111222111111212221212121112211111111111111111111", "positions_angstrom": [[10.199, 4.296, 15.004], [10.06, 7.42, 6.319], [2.42, 7.739, 7.457], [3.709, 8.163, 9.793], [10.465, 7.341, 15.095], [0.671, 3.602, 9.406], [6.013, 5.666, 9.983], [6.4, 3.985, 6.865], [4.094, 1.7, 12.411], [2.535, 1.614, 11.963], [8.42, 2.398, 11.235], [7.18, 6.887, 6.013], [9.618, 8.591, 7.371], [4.894, 0.4, 14.637], [2.889, 2.609, 8.382], [0.65, 9.432, 9.805], [0.629, 3.685, 11.018], [7.408, 4.891, 9.591], [6.654, 5.325, 5.923], [0.047, 5.107, 11.529], [2.307, 5.9, 5.662], [6.117, 7.909, 5.282], [4.806, 5.096, 11.023], [0.992, 3.598, 6.856], [4.142, 4.012, 10.03], [8.722, 7.001, 5.453], [9.815, 7.686, 11.266], [6.251, 1.048, 8.429], [8.091, 9.01, 7.736], [5.499, 4.594, 12.333], [3.432, 8.661, 8.308], [2.262, 0.848, 10.563], [0.177, 3.724, 16.496], [0.709, 1.144, 8.303], [7.646, 3.72, 10.72], [4.889, 4.062, 7.435], [9.299, 6.173, 11.417], [2.571, 5.163, 8.136], [4.986, 8.916, 5.907], [1.866, 8.312, 11.75], [1.576, 0.133, 9.272], [0.37, 5.785, 14.886], [0.806, 8.001, 5.415], [0.138, 6.085, 7.08], [6.625, 2.439, 6.284], [8.059, 2.131, 12.773], [8.19, 1.288, 10.128], [8.196, 6.052, 12.625], [10.037, 2.528, 11.384], [8.601, 5.92, 9.934], [3.31, 7.764, 11.32], [2.778, 10.134, 8.3], [0.355, 8.927, 11.358], [1.266, 2.675, 8.19], [3.678, 4.028, 8.502], [6.469, 0.862, 6.805], [3.616, 6.175, 11.338], [4.504, 1.808, 13.988], [0.431, 3.114, 14.138], [7.447, 4.266, 8.065], [7.717, 10.283, 6.748], [4.834, 8.659, 7.513], [3.55, 8.438, 5.221], [6.989, 0.334, 9.689], [1.484, 5.181, 6.91], [7.299, 7.582, 7.498], [1.968, 3.142, 11.737], [7.779, 9.459, 9.233], [10.199, 10.168, 12.126], [5.354, 0.035, 5.88], [4.497, 8.448, 12.202], [2.321, 7.546, 5.843], [3.024, 8.906, 17.676], [7.561, 2.803, 17.832], [3.526, 4.46, 23.442], [5.971, 7.954, 23.49], [7.563, 1.014, 19.927], [6.291, 6.202, 21.678], [7.408, 0.954, 21.958], [5.759, 2.76, 14.334], [3.57, 6.199, 21.482], [10.125, 8.456, 19.19], [2.404, 7.94, 19.903], [8.825, 9.702, 21.481], [7.409, 4.453, 21.964], [8.779, 7.954, 23.439], [3.525, 0.955, 23.433], [2.16, 7.951, 21.96], [5.966, 0.949, 23.483], [1.145, 4.571, 18.137], [4.985, 8.087, 19.389], [0.916, 8.166, 16.185], [8.69, 9.874, 19.312], [7.672, 6.11, 17.808], [8.773, 0.956, 23.434], [10.117, 4.182, 19.336], [1.228, 7.925, 18.19], [10.073, 6.202, 23.067], [2.495, 6.235, 17.907], [2.16, 4.453, 21.964], [4.824, 9.7, 23.062], [6.29, 2.704, 21.676], [1.045, 9.702, 21.68], [6.369, 4.522, 18.208], [0.009, 6.273, 18.02], [5.97, 4.449, 23.494], [2.304, 2.879, 17.631], [8.818, 2.707, 21.482], [4.822, 6.2, 23.07], [2.156, 0.954, 21.962], [3.569, 2.71, 21.483], [8.961, 6.212, 19.331], [7.411, 7.952, 21.963], [3.611, 2.638, 19.184], [1.041, 6.201, 21.673], [5.84, 7.906, 15.738], [5.047, 3.246, 17.221], [7.691, 7.864, 19.772], [8.881, 2.538, 19.366], [8.777, 4.46, 23.44], [3.573, 9.7, 21.477], [1.04, 2.702, 21.672], [2.595, 0.958, 19.83], [6.865, 8.405, 13.326], [2.395, 4.418, 19.786], [9.851, 0.941, 18.787], [1.588, 9.696, 14.697], [3.247, 8.524, 14.717], [10.072, 9.701, 23.069], [3.882, 6.243, 19.407], [0.721, 7.95, 23.49], [0.716, 0.954, 23.491], [4.822, 2.702, 23.068], [5.113, 6.172, 17.71], [0.72, 4.45, 23.49], [7.638, 4.53, 19.838], [3.529, 7.953, 23.432], [3.731, 9.726, 19.329], [10.071, 2.703, 23.066], [7.346, 6.874, 14.573], [8.92, 7.415, 15.561], [1.546, 2.111, 15.761], [6.296, 9.701, 21.67], [8.819, 6.204, 21.481], [4.581, 4.226, 15.421], [5.052, 9.038, 14.178], [0.301, 8.29, 13.857], [6.242, 5.285, 14.877], [4.907, 4.385, 19.58], [3.726, 7.222, 16.269], [7.088, 3.968, 13.445], [6.499, 7.83, 18.001], [6.474, 8.264, 11.272], [8.637, 4.377, 14.724], [3.321, 5.618, 15.401], [1.801, 0.819, 13.192], [4.837, 0.912, 18.655], [7.303, 9.718, 17.824], [10.085, 1.284, 13.308], [3.308, 2.627, 14.792], [0.045, 0.667, 15.087], [6.104, 10.317, 10.914], [2.324, 0.387, 16.092], [6.266, 1.194, 17.078]]}, "run_times": ["melt and quench of 2 cells with the learned potential PET-MAD, 64 runs (164 atoms): 3,296 to 5,388 s each on 4 vCPUs (AMD EPYC).", "r²SCAN relaxation, 126 runs (164 atoms): 92 to 1,962 s each on 16 vCPUs (AMD EPYC, Intel Xeon).", "HSE06 single point, 4 runs (164 atoms): 405 to 858 s each on 16 vCPUs (AMD EPYC, Intel Xeon)."]}